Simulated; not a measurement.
{"formula": "MgNiBr4", "space_group": "R-3m", "property": "refractive index and optical absorption", "method": {"name": "r²SCAN+U+rVV10 by independent particles, moved to HSE06's gap, without excitons, local fields, phonons or spin–orbit coupling", "program": "dft", "known_error": "We have no test on magnets, and in our tests on 54 other crystals with direct gaps over 1.2 eV, it missed the refractive index measured below the gap by 3% on average."}, "notes": ["In a magnet one shift for all transitions is crude, and those within an ion's own shell, which colour many such crystals, are missing. Local fields would lower the index and the absorption most for light polarised perpendicular to its layers. In our tests on four layered semiconductors, that index less the one within the layers was 0.2 to 0.6 too high, so a large birefringence may be half the real one, and a small one many times too small or of the wrong sign.", "The onsets share the error of HSE06's gap. In our tests on 44 magnetic insulators of 3d metals, HSE06 missed the measured gap, mostly an edge of absorption, by 0.7 eV on average, and was usually too wide.", "Coordinates of k are in the reciprocal axes of the conventional cell.", "The remaining notes are on the crystal's structure and ground state.", "In our tests on five chlorides and bromides, the gap in r²SCAN with a U was up to 1.5 eV too narrow.", "r²SCAN+U+rVV10 can choose the wrong magnetic order, or give one to a crystal that really has none."], "caution": "The crystal's structure or ground state is in some doubt; see the notes after the results.", "values": {"refractive_index_at_long_wavelengths": 1.95, "electronic_permittivity": 3.8, "refractive_index_at_589_nm": 2.0, "refractive_index_at_589_nm_by_polarisation": {"across c": 2.03, "along c": 1.95}, "birefringence_at_long_wavelengths": 0.059, "birefringence_at_589_nm": 0.071, "abbe_number": 24, "onset_of_direct_absorption_at_1_per_μm_eV": 3.81, "onset_above_band_gap_eV": 0.3, "onset_of_direct_absorption_at_10_per_μm_eV": 4.03, "direct_absorption_at_589_nm_per_μm": 0, "efficiency_of_an_ideal_solar_cell_0.5_μm_thick_by_direct_absorption_percent": 0.2}, "structure": {"cell": {"a": 3.737, "c": 37.242}, "sites": [["Mg", "3a", 0, 0, 0], ["Ni", "3b", 0, 0, 0.5], ["Br", "6c", 0, 0, 0.1289], ["Br", "6c", 0, 0, 0.2922]], "relaxed_in": "r²SCAN+U+rVV10 (U = 2.4 eV on Ni)", "starting_structure": "a calculated one, made by putting other elements into a structure from the Materials Project or the Crystallography Open Database and relaxing it with the learned potential PET-OMat"}, "ground_state": {"method": "r²SCAN+U+rVV10", "program": "dft", "energy_above_hull_meV_per_atom": 8, "magnetic_order": "ferromagnetic", "kind_of_order_is_decided_in_this_method": false}, "notes_on_the_results": {"notes": ["Every transition is moved up by 0.86 eV, which makes the least direct gap 3.81 eV, as in HSE06. The band gap in HSE06 is 3.52 eV, and without a phonon or the flip of a spin nothing is absorbed between the two.", "The transition across r²SCAN+U+rVV10's least direct gap, at a point near k = (0, 0.17, 0.33), is weak: its Kane energy 2|p|²/m is 0.44 eV, as a mean over polarisations (0.60 across c and 0.14 along c). The first transition at that point whose mean Kane energy is 1 eV or more lies 0.57 eV higher.", "The polarisations' onsets lie close together: their spread, from where one reaches 1 per μm to where all do, is 0.08 eV.", "Up to 11 eV, the mean ε₂, smoothed by 0.1 eV, has peaks of 2.1 at 4.3 eV, 1.3 at 5.5 eV, 7.1 at 8.8 eV and 6.2 at 10.2 eV.", "The remaining notes are on the crystal's structure and ground state.", "The magnetic order is undecided, since the lowest states are too close to rank with confidence."]}, "run_times": {"this_property": ["HSE06 single point with band energies (6 atoms, 64 k-points, bands at 5 k-points, spin-polarised): 29 s on 16 vCPUs (Intel Xeon).", "r²SCAN+U+rVV10 single point with independent-particle optics (6 atoms, 338 k-points, 169-point k-mesh for the optics, 62 bands, k·p interpolation between the k-points, spin-polarised): 28 s on 4 vCPUs (AMD EPYC).", "r²SCAN+U+rVV10 single point with independent-particle optics (6 atoms, 338 k-points, 1 k-point for the optics, 18 empty bands, spin-polarised): 30 s on 4 vCPUs (AMD EPYC).", "Together these used 12 vCPU-minutes."]}}